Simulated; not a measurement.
{"formula": "BN", "space_group": "F-43m", "property": "lattice thermal conductivity", "of": {"temperature_K": 300}, "method": {"name": "the phonons' Boltzmann equation with three-phonon, four-phonon and isotope scattering, and wave-like tunnelling between branches, on forces from r²SCAN", "program": "The DFT code, phono3py 4.13 and FourPhonon 1.3, with our own scripts for the force constants", "known_error": "In our test of r²SCAN near 300 K on 44 crystals that are bonded in three dimensions, it lay typically 13% above single crystals' measured values and 50% above polycrystals', and one in ten was off by a factor of 2."}, "notes": ["The conductivity is a mean over directions, for the perfect lattice as it is at 0 K, whether or not that survives to this temperature.", "The force constants were fitted to the forces in 76 randomly displaced supercells, with Born charges found by perturbation theory with r²SCAN.", "The strongest bonds set the cubic forces' share, which says little of a loosely held atom.", "The carriers' medians are weighted by the heat that each mode carries, and that of the free path needn't be the product of the other two. These medians follow whichever modes still carry the heat, so more scattering can raise them.", "Branches are counted from the lowest at each wavevector.", "The phonons' mesh has 9,261 wavevectors, and a listed mode's share of the heat is that of all its equivalent wavevectors together. The modes nearest Γ also stand for the longer waves that the mesh misses, so their shares, and those of the lowest frequencies, depend on the mesh.", "The grains' walls are taken to scatter every phonon.", "Wavevectors q are in the reciprocal axes of the conventional cell.", "The remaining notes are on the crystal's structure and ground state.", "The measured crystal that matches it was made under high pressure, and may be only metastable at normal pressure.", "A real form can lie above another if it is made at high pressure or temperature. DFT can also misrank two forms, as r²SCAN puts rutile above anatase, and hcp Co above bcc.", "The gap in r²SCAN is typically 20 to 30% too narrow, by our tests."], "structure": {"cell": {"a": 3.61}, "sites": [["B", "4a", 0, 0, 0], ["N", "4c", 0.25, 0.25, 0.25]], "relaxed_in": "r²SCAN", "starting_structure": "a measured one from the Crystallography Open Database"}, "values": {"conductivity_W_per_m_K": 850, "isotopically_pure_conductivity_W_per_m_K": 1900, "conductivity_in_100_nm_grains_W_per_m_K": 220, "lattice_thermal_diffusivity_mm2_per_s": 380, "isochoric_heat_capacity_MJ_per_m3_K": 2.25, "heat_carriers": {"median_free_path_nm": 320, "median_speed_km_per_s": 9.6, "median_lifetime_ps": 30, "percent_of_heat_capacity_that_carries_half_the_heat": 6.2}, "frequency_below_which_heat_is_carried_cm-1": {"50%": 355, "90%": 680}, "percent_of_heat_by_frequency_cm-1": {"0 to 100": 6, "100 to 200": 20, "200 to 300": 14, "300 to 400": 16, "400 to 500": 15, "500 to 600": 12, "600 to 700": 8, "700 to 800": 5, "over 800": 3}, "percent_of_heat_by_branch": {"1": 42, "2": 30, "3": 27, "4": 0, "5": 0, "6": 0}, "modes_that_carry_the_most_heat": [{"branch": 3, "at": "q = (2/21, 0, 0)", "equivalent_wavevectors": 6, "frequency_cm-1": 137, "speed_km_per_s": 15, "lifetime_ps": 520, "percent_of_heat": 5.4}, {"branch": 1, "at": "q = (2/21, 2/21, 0)", "equivalent_wavevectors": 12, "frequency_cm-1": 121, "speed_km_per_s": 9.5, "lifetime_ps": 750, "percent_of_heat": 5.1}, {"branch": 1, "at": "q = (1/21, 1/21, 1/21)", "equivalent_wavevectors": 8, "frequency_cm-1": 79, "speed_km_per_s": 10, "lifetime_ps": 440, "percent_of_heat": 2.9}, {"branch": 2, "at": "q = (1/21, 1/21, 1/21)", "equivalent_wavevectors": 8, "frequency_cm-1": 79, "speed_km_per_s": 10, "lifetime_ps": 440, "percent_of_heat": 2.9}, {"branch": 3, "at": "q = (1/21, 1/21, 1/21)", "equivalent_wavevectors": 8, "frequency_cm-1": 131, "speed_km_per_s": 17, "lifetime_ps": 140, "percent_of_heat": 2.6}, {"branch": 1, "at": "q = (1/7, 1/7, 1/21)", "equivalent_wavevectors": 24, "frequency_cm-1": 185, "speed_km_per_s": 9.2, "lifetime_ps": 200, "percent_of_heat": 2.0}, {"branch": 1, "at": "q = (1/7, 1/21, 1/21)", "equivalent_wavevectors": 24, "frequency_cm-1": 155, "speed_km_per_s": 11, "lifetime_ps": 96, "percent_of_heat": 1.5}, {"branch": 1, "at": "q = (5/21, 1/7, 1/21)", "equivalent_wavevectors": 48, "frequency_cm-1": 256, "speed_km_per_s": 9.6, "lifetime_ps": 68, "percent_of_heat": 1.4}], "heat_capacity_weighted_anharmonic_linewidth_percent_of_frequency": 0.042, "cubic_forces_at_classical_thermal_displacements_percent_of_harmonic": 7, "four_phonon_percent_of_heat_carrying_phonons_scattering": 1, "tunnelling_percent_of_conductivity": 0}, "measured": ["Measured: thermal conductivity 7.4 W/(cm K) (zincblende).", "Measured: thermal conductivity 7.4 W/(cm K) (zinc blende, 300 K, highest experimentally achieved).", "Measured: thermal conductivity 760 W/(m K) (300 K)."], "ground_state": {"method": "r²SCAN", "program": "dft", "energy_above_hull_meV_per_atom": 59, "magnetic_order": "none"}, "notes_on_the_results": {"notes": ["The conductivity would be 1% higher without four-phonon scattering, and 9% lower in the relaxation-time approximation.", "Our own correction for the longest sound waves, which phono3py's mesh samples poorly, gives 8% of the conductivity.", "A separate calculation of its harmonic spectrum, by frozen waves, found no imaginary mode at its own wavevectors.", "The remaining notes are on the crystal's structure and ground state.", "The crystal lies 59 meV per atom above another structure of this formula, a measured one (COD 9008997) in space group P6_3/mmc, whose strongest bonds, judged by their lengths, form layers."]}, "run_times": {"this_property": ["Drawing of randomly displaced supercells: 1 s on 4 vCPUs (AMD EPYC).", "r²SCAN single point, 80 runs: from 3 s (24 atoms, 16 k-points) to 14 s (30 atoms, 3×3×3 k-mesh) on 4 vCPUs, summing to 9.5 min.", "r²SCAN DFPT permittivity and Born charges with their ground state (2 atoms, 9×9×9 k-mesh, 10×10×10 k-mesh for the field's response in a reduced basis): 6 s on 4 vCPUs (Intel Xeon).", "phono3py and FourPhonon, phonon Boltzmann transport with three-phonon scattering and randomly sampled four-phonon processes, after a fit of force constants to given forces (2 atoms, 9,261 three-phonon q-points): 97 s on 16 vCPUs (AMD EPYC).", "Together these used 64 vCPU-minutes."]}}